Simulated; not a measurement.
{"formula": "AgScSnS3", "space_group": "Cmcm", "property": "refractive index and optical absorption", "method": {"name": "r²SCAN by independent particles, moved to HSE06's gap, without excitons, local fields, phonons or spin–orbit coupling", "program": "dft", "known_error": "In our tests on 54 crystals with direct gaps over 1.2 eV, it missed the refractive index measured below the gap by 3% on average, while Abbe numbers were about a quarter too high, and absorption near the edge was often only half the measured."}, "notes": ["The onsets share the error of HSE06's gap. In our tests on 80 compounds of Cu or Ag, HSE06 missed the measured gap by 0.35 eV on average, and was usually too narrow.", "Coordinates of k are in the reciprocal axes of the conventional cell.", "The remaining notes are on the crystal's structure and ground state.", "r²SCAN puts Cu's and Ag's filled d levels too high, so such a compound's gap is typically 0.6 to 1.1 eV too narrow, and can close."], "caution": "Some of these results are doubtful; see the notes after them.", "values": {"refractive_index_at_long_wavelengths": 3.04, "electronic_permittivity": 9.23, "refractive_index_at_589_nm": 4.1, "refractive_index_at_589_nm_by_polarisation": {"along a": 4.2, "along b": 4.49, "along c": 3.54}, "birefringence_at_long_wavelengths": 0.115, "birefringence_at_589_nm": 0.95, "abbe_number": null, "onset_of_direct_absorption_at_1_per_μm_eV": 2.06, "onset_above_band_gap_eV": 0.45, "onset_of_direct_absorption_at_10_per_μm_eV": 2.19, "direct_absorption_at_589_nm_per_μm": 4.1, "efficiency_of_an_ideal_solar_cell_0.5_μm_thick_by_direct_absorption_percent": 15.7}, "structure": {"cell": {"a": 3.763, "b": 14.116, "c": 10.175}, "sites": [["Ag", "4c", 0, 0.3369, 0.25], ["Sc", "4a", 0, 0, 0], ["Sn", "4c", 0, 0.6721, 0.25], ["S", "4c", 0, 0.0434, 0.25], ["S", "8f", 0, 0.3758, 0.0192]], "relaxed_in": "r²SCAN", "starting_structure": "a calculated one from the Open Quantum Materials Database"}, "ground_state": {"method": "r²SCAN", "program": "dft", "energy_above_hull_meV_per_atom": 39, "magnetic_order": "none"}, "notes_on_the_results": {"notes": ["Every transition is moved up by 0.46 eV, which makes the least direct gap 2.06 eV, as in HSE06. The band gap in HSE06 is 1.62 eV, and without phonons nothing is absorbed between the two.", "The transition across r²SCAN's least direct gap, at a point near k = (0.37, 1, 0.38), is allowed: its Kane energy 2|p|²/m is 1.80 eV, as a mean over polarisations (2.8 along a, 2.1 along b and 0.56 along c). That is summed over the 2 transitions within about 0.03 eV of the lowest.", "The polarisations' onsets lie close together: their spread, from where one reaches 1 per μm to where all do, is 0.03 eV.", "Up to 9 eV, the mean ε₂, smoothed by 0.1 eV, has peaks of 9.1 at 2.9 eV, 12 at 3.5 eV and 10 at 5.2 eV.", "Light of 589 nm lies above the direct gap, so the index there is the real part of a complex one, which we haven't tested and which can change fast with the wavelength. The mean index rises by 0.0989 from 656 to 486 nm, for an Abbe number of 31.4, which doesn't count, since the crystal absorbs at or near those wavelengths.", "Sunlight (AM1.5G) offers 24.9 mA/cm² above the band gap of 1.62 eV, of which a film 500 nm thick on a mirror, with no reflection at its front, absorbs 13.1 by direct transitions. With only the radiative loss of a perfect absorber with that gap, a film's efficiency would be 15.7%. With so indirect a gap a real film also absorbs with a phonon's help, as silicon does, and could be far more efficient.", "Spin–orbit coupling, which is left out, narrows the least direct gap by 0.05 eV, and may move the onsets by as much."]}, "run_times": {"this_property": ["HSE06 single point with band energies (12 atoms, 81 k-points, bands at 8 k-points): 28 s on 16 vCPUs (AMD EPYC).", "r²SCAN single point with independent-particle optics (12 atoms, 81 k-points, 123 bands, k·p interpolation between the k-points): 50 s on 4 vCPUs (AMD EPYC).", "r²SCAN single point with independent-particle optics (12 atoms, 81 k-points, 1 k-point for the optics, 31 empty bands): 18 s on 4 vCPUs (AMD EPYC).", "Together these used 12 vCPU-minutes."]}}